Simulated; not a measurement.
{"formula": "YPd2In5", "space_group": "Immm", "property": "relaxed structure and formation energy", "method": {"name": "r²SCAN", "program": "dft", "known_error": "On alloys and other crystals with few anions or none in our tests, it missed measured formation enthalpies by 0.05 eV per atom and volumes by 1.5% on average. Its competing phases and elements may have used any of our builds. Put on one zero, their energies agreed within 0.13 meV per atom in nine of ten, but about one magnetic run in fifty ended in another state."}, "notes": ["The hull is built from a list of measured and predicted phases of these elements, in the same method. Most of those were relaxed by a learned potential and then loosely by DFT, which in a few left the potential's cell as it was.", "In our tests the cohesive energies of 22 transition metals missed by 0.4 eV per atom on average, and a compound carries its elements' errors in proportion.", "The states at the Fermi level are averaged over about 0.1 eV.", "A label such as In1 counts that element's sites, in the structure's order.", "The formation energy is relative to hcp Y (ferromagnetic in r²SCAN, unlike the real metal; the moments lower that metal by about 40 meV per Y atom), fcc Pd (ferromagnetic in r²SCAN, unlike the real metal; the moments lower that metal by about 10 meV per Pd atom) and tetragonal In.", "Our list of phases has no other structure of this formula, so none was compared."], "values": {"formation_energy_eV_per_atom": -0.489, "energy_above_hull_meV_per_atom": 107, "cohesive_energy_eV_per_atom": 3.53, "band_gap_eV": 0.0, "states_at_fermi_level_per_eV_per_atom": 0.36, "unenhanced_sommerfeld_coefficient_mJ_per_K2_per_mol_of_atoms": 0.85, "density_g_per_cm3": 8.19, "volume_Å3_per_atom": 22.19, "magnetic_order": "none", "dimensions_of_bonding": 3, "is_polar": false, "nearest_neighbours_Å": {"Pd–In": 2.67, "Y–Pd": 3.19}, "neighbours": {"Y": "4 Pd at 3.19 Å and 8 In at 3.65 Å", "Pd": "7 In (2 at 2.67, 1 at 2.74 and 4 at 2.88 Å) and 2 Y at 3.19 Å", "In1": "2 Pd at 2.74 Å (180° apart) and 8 In at 3.06 Å", "In2": "3 Pd (1 at 2.67 and 2 at 2.88 Å), 6 In (4 at 3.06, 1 at 3.12 and 1 at 3.15 Å) and 2 Y at 3.65 Å"}, "lowest_mixture_of_other_formulas": [{"formula": "YPd2In7", "space_group": "I4/mmm", "share_of_atoms": 0.536, "formation_energy_eV_per_atom": -0.517, "structure_is_by_analogy": true}, {"formula": "YPdIn2", "space_group": "I4mm", "share_of_atoms": 0.286, "formation_energy_eV_per_atom": -0.771, "structure_is_by_analogy": true}, {"formula": "Pd2In3", "space_group": "P-3m1", "share_of_atoms": 0.179, "formation_energy_eV_per_atom": -0.556, "structure_is_from": "the Materials Project"}], "energy_above_that_mixture_meV_per_atom": 107}, "structure": {"cell": {"a": 4.204, "b": 8.232, "c": 10.262}, "sites": [["Y", "2a", 0, 0, 0], ["Pd", "4j", 0.5, 0, 0.2332], ["In", "2d", 0.5, 0, 0.5], ["In", "8l", 0, 0.1915, 0.3478]], "relaxed_in": "r²SCAN", "before_relaxation": {"source": "a guess, made by putting other elements into a known structure and scaling its cell", "space_group": "Immm", "cell": {"a": 4.43, "b": 7.727, "c": 10.671}, "sites": [["Y", "2a", 0, 0, 0], ["Pd", "4j", 0.5, 0, 0.2617], ["In", "2d", 0.5, 0, 0.5], ["In", "8l", 0, 0.1874, 0.3482]]}}, "notes_on_the_results": {"notes": ["DFT reaches this structure both by itself and after a learned potential has taken the relaxation's first steps. No distortion of lower symmetry was looked for, except any that an order of spins or orbitals brings, so the crystal may be unstable against one.", "No lower state came from starting with parallel spins."]}, "run_times": {"relaxation_and_ground_state": ["The learned potential PET-MAD, first guess at the structure, which DFT may not use (8 atoms): 10 s on 4 vCPUs (AMD EPYC).", "r²SCAN single point, 6 runs (8 atoms): from 15 s (288 k-points, light settings) to 30 s (540 k-points) on 4 vCPUs (Intel Xeon), summing to 2.2 min.", "r²SCAN relaxation, 2 runs (8 atoms): 10 s (288 k-points, 7 steps) and 21 s (540 k-points, 4 steps) on 16 vCPUs.", "r²SCAN relaxation, 2 runs (8 atoms, 80 k-points): 11 s (2 steps) and 22 s (6 steps) on 4 vCPUs (Intel Xeon).", "r²SCAN single point with band energies (8 atoms, 288 k-points, bands at 192 k-points): 35 s on 16 vCPUs (Intel Xeon).", "Together these used 29 vCPU-minutes."]}}